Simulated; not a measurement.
{"formula": "GaAlSb2", "space_group": "R3m", "property": "point defect", "of": {"defect": "Mg on Ga's site"}, "method": {"name": "HSE06 supercell at one k-point, with the atoms held where r²SCAN+rVV10 left them after a search in PBEsol, and corrected for its size", "program": "VASP 6.6.1, with our DFT code for the band gap and the permittivities, and pydefect 0.10.1 for the correction", "known_error": "Only two deep acceptors' levels were checked, which were 0.06 and 0.13 eV deeper than measured."}, "notes": ["Charges from +1 to −1 were calculated, in a supercell of 48 atoms whose images lie 11.5 Å apart. There, at one mean-value k-point, away from Γ, VASP relaxed six defect structures with PBEsol, and then, with r²SCAN+rVV10, the best at each charge that the defect held. A relaxation stops, often at its first step in the second functional, once it is predicted to gain under 4 meV more in the first or 8 meV in the second, and that gain is counted. One that runs out of steps may have up to 50 meV left. The size correction (after Kumagai and Oba) uses a static permittivity of 13.6 to 13.8 by axis.", "Only the nearest neighbours are listed, so longer bonds may be left out.", "A shallow level's depth isn't the hybrid's own, since the model takes its mass and permittivity from the study in r²SCAN.", "The remaining notes are on the crystal's structure and ground state.", "Without spin–orbit coupling, a narrow gap in r²SCAN+rVV10 of a compound of Sb, Te, Hg or Tl can be too wide as well as too narrow.", "With spin–orbit coupling a gap in r²SCAN+rVV10 is usually too narrow, so it needn't be nearer the real one than the gap without."], "caution": "Some of these results are doubtful; see the notes after them.", "values": {"host_band_gap_eV": 1.05, "stable_charges": [0, -1], "transition_levels": [{"charges": "0/-1", "above_valence_band_eV": 0.03, "below_conduction_band_eV": 1.02, "kind": "shallow acceptor"}]}, "structure": {"cell": {"a": 4.338, "c": 21.234}, "sites": [["Ga", "3a", 0, 0, 0], ["Al", "3a", 0, 0, 0.4997], ["Sb", "3a", 0, 0, 0.1246], ["Sb", "3a", 0, 0, 0.6253]], "relaxed_in": "r²SCAN+rVV10", "starting_structure": "a calculated one from the Materials Project"}, "ground_state": {"method": "r²SCAN+rVV10", "program": "our DFT code", "energy_above_hull_meV_per_atom": 3, "magnetic_order": "none"}, "notes_on_the_results": {"notes": ["VASP then ran HSE06 on two of the defect's structures and on the perfect cell, with the atoms held. Those are the states that were stable in r²SCAN or might become so, and the hybrid hasn't tested any other charge. The valence-band top is the perfect cell's highest level, moved by r²SCAN's step from its k-point to the true top, and the gap of 1.0 eV is HSE06's by our DFT code. These values leave out spin–orbit coupling, which narrows the ground state's gap by 0.21 eV.", "As the Fermi level rises through the gap, the defect's charge goes from 0 to −1. (0/−1) is shallow: no deeper state of its hole was found, and a hydrogen-like model with a calculated band mass of 0.35 free-electron masses binds it by roughly 0.025 eV. No positive state was found to be stable in the gap.", "Counting from the valence-band top, the study from r²SCAN+rVV10's energies, in the same gap, has (0/−1) shallow, about 0.025 eV from the valence-band top by a hydrogen-like model.", "At a charge of −1, it has 4 Sb at 2.73 Å, where Ga had 4 Sb at 2.65 Å.", "In HSE06 some of the charge is in a band at a charge of 0, so that state is left out.", "These further numbers aren't settled. A state at a charge of 0 isn't counted, since some of the charge is in a band. If it is counted, then by HSE06's own states, at 0 and −1, (0/−1) lies 0.17 eV above the valence-band top. The energy of so spread a hole depends on the cell. At its one k-point, the perfect crystal's highest filled level lies 0.11 eV below the valence-band top, and the hole gains up to 0.09 eV by exchange with itself."]}, "run_times": {"this_property": ["Our DFT code, r²SCAN single point, 2 runs (4 atoms): 5 s (108 k-points) and 8 s (392 k-points) on 4 vCPUs (AMD EPYC).", "Our DFT code, r²SCAN single point with band energies, 4 runs (4 atoms, 196 k-points): from 6 s (bands at 4 k-points) to 12 s (bands at 98 k-points) on 4 vCPUs, summing to 32 s.", "Our DFT code, HSE06 single point with band energies (4 atoms, 108 k-points, bands at 1 k-point): 20 s on 16 vCPUs (AMD EPYC).", "Our DFT code, r²SCAN DFPT Γ-point phonons, permittivity and Born charges with their ground state (4 atoms, 392 k-points, further k-points of its own for the field's response): 2.6 min on 4 vCPUs (Intel Xeon 6975P-C).", "pydefect, finite-size charge corrections, 6 runs: 1 to 3 s each on 4 vCPUs, summing to 12 s.", "Its runs, timed or not, include those on the perfect crystal, and the semilocal search for the defect's structures."]}}